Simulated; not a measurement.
{"formula": "Ba2MgGa4Sn3", "space_group": "P-4m2", "property": "orbital make-up of the electronic states", "method": {"name": "r²SCAN, with Löwdin's projections of the states", "program": "our DFT code", "known_error": "In our tests on 61 crystals, our DFT code and VASP agreed within 0.05 eV on a centre and 1 point on a share nine times in ten, but another choice of orbitals often changes a share by 10 to 60% of itself, and typically moves a centre by 0.1 eV, or by 0.3 for an early metal's d and 0.7 for a metal's p."}, "notes": ["Our DFT code projects the states on free atoms' orbitals, made orthogonal by Löwdin's method, and our own script averages over energy, so counts and shares are approximate.", "A shell's centre is the mean energy of the middle 80% of its filled states, over all its element's atoms, and its marks are the means around their 10% and 90% points. Its count includes its share of the bonds, so a formally empty shell has one too.", "Energies are from the Fermi level, and states are counted down to −17 eV. A shell may have gaps between its marks, so its centre is a mean and needn't be a level. Weight in a distant band can pull a mark far out, and the centre too.", "Densities of states are of both spins, and are converged to about 5%, except beside narrow peaks and in dips. Those at the Fermi level are averaged over about 0.1 eV, so beside a steep edge they take in its tail.", "The rest of the states lies in shells that aren't named, such as most elements' outer s, or in no orbital, as between the atoms. Most metals' empty p shells aren't projected on, so their neighbours' counts and shares take in part of that weight.", "The empty d shell of Ba is projected on for the shares, and not for the counts.", "The d shell of Ba is wide enough to take in part of the neighbours' states, so its weight at the Fermi level can be too high.", "These states are calculated without spin–orbit coupling, which would split Ba 5p and Sn 5p.", "The remaining notes are on the crystal's structure and ground state.", "r²SCAN puts grey tin, the reference for Sn, about 0.1 eV per atom too far below white tin, the metal (against the real difference in Mehl et al., arXiv:2010.07168). So a metal's formation energy can be about 0.1 eV too high for each Sn atom, as our fit to measured intermetallics also finds, with a wide scatter. That changes its energy above the hull only where elemental Sn is a competing phase."], "values": {"filled_shells": {"Ba 5p": {"electrons_per_atom": 6.0, "centre_eV": -14.32, "lower_mark_eV": -14.4, "upper_mark_eV": -13.9}, "Ga 4s": {"electrons_per_atom": 1.4, "centre_eV": -6.24, "lower_mark_eV": -9.5, "upper_mark_eV": -1.7}, "Ga 4p": {"electrons_per_atom": 2.5, "centre_eV": -3.04, "lower_mark_eV": -8.4, "upper_mark_eV": -0.6}, "Sn 5s": {"electrons_per_atom": 1.3, "centre_eV": -7.78, "lower_mark_eV": -9.8, "upper_mark_eV": -3.3}, "Sn 5p": {"electrons_per_atom": 2.9, "centre_eV": -3.34, "lower_mark_eV": -7.3, "upper_mark_eV": -1.0}}, "states_at_the_fermi_level_per_eV_per_atom": 0.34, "mean_states_per_eV_per_atom_in_ranges_from_the_fermi_level": {"−1.5 to 0 eV": 0.37, "−0.3 to 0 eV": 0.3, "0 to 0.3 eV": 0.33, "0 to 1.5 eV": 0.45}, "shares_at_the_fermi_level_percent": {"Ga 4p": 39, "Ba 5d": 18, "Sn 5p": 18, "Ga 4s": 11, "Sn 5s": 6, "the rest": 8}, "states_at_the_fermi_level_per_eV_per_atom_of_its_element": {"Ba 5d": 0.3, "Ga 4s": 0.097, "Ga 4p": 0.33, "Sn 5s": 0.073, "Sn 5p": 0.2}}, "structure": {"cell": {"a": 4.955, "c": 10.911}, "sites": [["Ba", "2g", 0, 0.5, 0.2559], ["Mg", "1a", 0, 0, 0], ["Ga", "1c", 0.5, 0.5, 0.5], ["Ga", "1d", 0, 0, 0.5], ["Ga", "2g", 0, 0.5, 0.8736], ["Sn", "1b", 0.5, 0.5, 0], ["Sn", "2g", 0, 0.5, 0.6234]], "relaxed_in": "r²SCAN", "starting_structure": "a calculated one from the Alexandria database"}, "ground_state": {"method": "r²SCAN", "program": "our DFT code", "energy_above_hull_meV_per_atom": 77, "magnetic_order": "none"}, "notes_on_the_results": {"notes": ["Within 1.5 eV of the Fermi level the density of states, per eV and atom and averaged over about 0.1 eV, is highest (0.55) at −1.15 eV. Within 1.5 eV of the Fermi level it is lowest (0.20) at −0.65 eV."]}, "run_times": {"this_property": ["Our DFT code, r²SCAN single point with density of states, 2 runs (10 atoms, 196 k-points, 1,014-point k-mesh for the density of states): 41 to 43 s each on 16 vCPUs (Intel Xeon).", "Of these, the runs added for the analysis of the shells (methods run: r²SCAN) used 11 vCPU-minutes.", "Of these, the runs added for the analysis of the Fermi level (methods run: r²SCAN) used 11 vCPU-minutes.", "A calculation may also rest on runs that weren't added for it."]}}